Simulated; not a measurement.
{"formula": "CoPd6Zn", "space_group": "P4/mmm", "property": "orbital make-up of the electronic states", "method": {"name": "r²SCAN, with Löwdin's projections of the states", "program": "our DFT code", "known_error": "In our tests on 61 crystals, our DFT code and VASP agreed within 0.05 eV on a centre and 1 point on a share nine times in ten, but another choice of orbitals often changes a share by 10 to 60% of itself, and typically moves a centre by 0.1 eV, or by 0.3 for an early metal's d and 0.7 for a metal's p."}, "notes": ["Our DFT code projects the states on free atoms' orbitals, made orthogonal by Löwdin's method, and our own script averages over energy, so counts and shares are approximate.", "A shell's centre is the mean energy of the middle 80% of its filled states, over all its element's atoms, and its marks are the means around their 10% and 90% points. Its count includes its share of the bonds, so a formally empty shell has one too.", "In our tests against measurement (in arXiv:1505.05245 and arXiv:2007.11150), r²SCAN put the d states of Zn and Cd 1.6 to 3.2 eV too high.", "Energies are from the Fermi level, and states are counted down to −12 eV, or −17 for Zn 3d. A shell may have gaps between its marks, so its centre is a mean and needn't be a level. Weight in a distant band can pull a mark far out, and the centre too.", "Densities of states are of both spins, and are converged to about 5%, except beside narrow peaks and in dips. Those at the Fermi level are averaged over about 0.1 eV, so beside a steep edge they take in its tail.", "The rest of the states lies in shells that aren't named, such as most elements' outer s, or in no orbital, as between the atoms. Most metals' empty p shells aren't projected on, so their neighbours' counts and shares take in part of that weight.", "The remaining notes are on the crystal's structure and ground state.", "r²SCAN puts the magnetic metals Cr, Fe and Co too low in energy beside many of their compounds, so one that has been made can seem unstable, most of all where that element is among its competing phases.", "r²SCAN can give a metal moments that are too large, or that the real one lacks, and can choose the wrong order."], "values": {"filled_shells": {"Co 3d": {"electrons_per_atom": 7.5, "centre_eV": -2.76, "lower_mark_eV": -4.8, "upper_mark_eV": -0.6}, "Pd 4d": {"electrons_per_atom": 9.4, "centre_eV": -2.74, "lower_mark_eV": -4.8, "upper_mark_eV": -0.8}, "Zn 3d": {"electrons_per_atom": 10.0, "centre_eV": -6.99, "lower_mark_eV": -7.1, "upper_mark_eV": -6.4}}, "states_at_the_fermi_level_per_eV_per_atom": 0.97, "mean_states_per_eV_per_atom_in_ranges_from_the_fermi_level": {"−1.5 to 0 eV": 1.44, "−0.3 to 0 eV": 1.12, "0 to 0.3 eV": 0.67, "0 to 1.5 eV": 0.51}, "shares_at_the_fermi_level_percent": {"Pd 4d": 74, "Co 3d": 13, "the rest": 13}, "states_at_the_fermi_level_per_eV_per_atom_of_its_element": {"Co 3d": 1.0, "Pd 4d": 0.95, "Zn 3d": 0.011}}, "structure": {"cell": {"a": 3.835, "c": 7.811}, "sites": [["Co", "1a", 0, 0, 0], ["Pd", "1c", 0.5, 0.5, 0], ["Pd", "1d", 0.5, 0.5, 0.5], ["Pd", "4i", 0, 0.5, 0.2471], ["Zn", "1b", 0, 0, 0.5]], "relaxed_in": "r²SCAN", "starting_structure": "a calculated one from the Alexandria database"}, "ground_state": {"method": "r²SCAN", "program": "our DFT code", "energy_above_hull_meV_per_atom": 35, "magnetic_order": "ferromagnetic"}, "notes_on_the_results": {"notes": ["Within 1.5 eV of the Fermi level the density of states, per eV and atom and averaged over about 0.1 eV, is highest (2.44) at −1.40 eV. Within 1.5 eV of the Fermi level it is lowest (0.26) at the upper end of that range."]}, "run_times": {"this_property": ["Our DFT code, r²SCAN single point with density of states (8 atoms, 405 k-points, 2,601-point k-mesh for the density of states, spin-polarised): 32 s on 16 vCPUs (AMD EPYC)."]}}